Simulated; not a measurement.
{"formula": "Ba2LuFeO6", "space_group": "Fm-3m", "property": "magnetic ground state among collinear orders", "method": {"name": "r²SCAN+U (U = 2.5 eV on Fe)", "program": "dft", "known_error": "On oxides and halides with a U in our tests, it told rightly whether a magnet has a net moment or is an antiferromagnet in 158 of 184, missed measured ordered moments by 0.3 μB on average, and gave an order to 10 of 11 that really have none. Its competing phases and elements may have used any of our builds. Put on one zero, their energies agreed within 0.13 meV per atom in nine of ten, but about one magnetic run in fifty ended in another state."}, "notes": ["The moments are spins alone, and a site's is that within a sphere whose radius is about 0.4 of its atom's shortest bond.", "In our tests on oxides, the gap in r²SCAN with a U missed measured ones by 0.5 eV on average, and was about as often too wide as too narrow."], "caution": "Some of these results are doubtful; see the notes after them.", "structure": {"cell": {"a": 8.135}, "sites": [["Ba", "8c", 0.25, 0.25, 0.25], ["Lu", "4a", 0, 0, 0], ["Fe", "4b", 0.5, 0.5, 0.5], ["O", "24e", 0.2679, 0, 0]], "relaxed_in": "r²SCAN+U (U = 2.5 eV on Fe)", "starting_structure": "a calculated one from the Alexandria database"}, "values": {"magnetic_order": "antiferromagnetic", "kind_of_order_is_decided_in_this_method": true, "net_moment_μB_per_formula_unit": 0.0, "site_moments_μB": {"Fe": [2.79, -2.79]}, "list_of_orders": [{"order": "the ground state's order (spins opposed in half of the Fe–Fe pairs at 5.75 Å)", "energy_meV_per_magnetic_atom": -13.4}, {"order": "spins opposed in 2/3 of the Fe–Fe pairs at 5.75 Å", "energy_meV_per_magnetic_atom": -10.4}, {"order": "parallel spins", "energy_meV_per_magnetic_atom": 0}, {"order": "no moments", "energy_meV_per_magnetic_atom": 2664}]}, "ground_state": {"method": "r²SCAN+U", "program": "dft", "energy_above_hull_meV_per_atom": 6}, "notes_on_the_results": {"notes": ["By their coarse meshes of k-points, the list's energies can be several meV off.", "Spins are opposed in half of the Fe–Fe pairs at 5.75 Å and in all at 8.14 Å. The spins form alternating (111) layers, 4.7 Å apart.", "This is the lowest state found from seven collinear starts. The list's distances and energies, per Fe, are from rougher runs with fewer k-points, on the structure relaxed from parallel spins. With the full k-points, and relaxed only where that promised a gain, this state lies 11.7 meV per Fe below parallel spins. Relaxing this order promised next to no gain, so its structure is the one to which the parallel start relaxed. In the list, the state at +2664 is a metal."]}}